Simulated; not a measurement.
{"formula": "C12H6Br2Cu2FeN8", "space_group": "C2/c", "property": "surface energy and band edges", "of": {"face": "(1 1 -1)", "termination": "HN (out of CuCH3N3), with Br at 0.39 Å, C at 0.59 Å, half a plane of C at 0.96 Å, CBr at 1.65 Å, half a plane of C at 1.91 Å, CH at 2.29 Å, CuCH2N2 (out of CuCH3N3) at 2.93 Å and CN at 3.47 Å beneath it as cut"}, "method": {"name": "r²SCAN+rVV10 on a slab", "program": "dft"}, "notes": ["The cut isn't flat, but goes round some atoms.", "The cut breaks 1.7 Cu–C (1.88 Å) and 1.7 Cu–N (2.07 Å) bonds per nm², for the two new faces together.", "The slab is bare and stoichiometric. A learned potential (PET-OMat) chose its cut and starting positions, from which r²SCAN+rVV10 relaxed it, with its middle held.", "The remaining notes are on the crystal's structure and ground state.", "r²SCAN+rVV10 puts Cu's and Ag's filled d levels too high, so such a compound's gap is typically 0.6 to 1.1 eV too narrow, and can close."], "caution": "Some of these results are doubtful; see the notes after them.", "values": {"surface_energy_J_per_m2": null, "ionisation_energy_eV": null, "electron_affinity_eV": null}, "structure": {"cell": {"a": 13.172, "b": 9.22, "c": 12.991, "beta": 92.11}, "sites": [["Cu", "8f", 0.0665, 0.1192, 0.6882], ["Fe", "4c", 0.25, 0.25, 0], ["C", "8f", 0.0804, 0.1621, 0.8453], ["C", "8f", 0.1218, 0.3389, 0.5273], ["C", "8f", 0.1393, 0.0403, 0.1397], ["C", "8f", 0.1455, 0.4225, 0.6903], ["C", "8f", 0.1521, 0.4717, 0.489], ["C", "8f", 0.1765, 0.4451, 0.1539], ["N", "8f", 0.119, 0.3116, 0.6277], ["N", "8f", 0.1419, 0.2079, 0.9041], ["N", "8f", 0.1845, 0.1291, 0.0967], ["N", "8f", 0.1821, 0.4209, 0.0521], ["H", "8f", 0.1439, 0.4003, 0.7719], ["H", "8f", 0.1561, 0.4898, 0.4073], ["H", "8f", 0.1994, 0.3578, 0.2052], ["Br", "8f", 0.087, 0.1917, 0.4321]], "relaxed_in": "r²SCAN+rVV10", "starting_structure": "a measured one from the Crystallography Open Database", "slab": {"atoms": 186, "thickness_A": 19.8, "surface_cell": {"a": 8.04, "b": 15.07, "gamma": 81.0}}}, "ground_state": {"method": "r²SCAN+rVV10", "program": "dft", "energy_above_hull_meV_per_atom": 336, "magnetic_order": "none"}, "notes_on_the_results": {"notes": ["More than 3.5 Å below the face, neighbouring atoms move 0.5 Å against each other as the slab relaxes, so it may no longer be a piece of this crystal. So its figures are unreliable, and none is given as a value.", "The remaining notes are on the crystal's structure and ground state.", "Its volume ends 6% smaller than in the measured structure from which it began."], "on_the_method": {"known_error": "None applies, since it gives no value."}}, "run_times": {"this_property": ["The learned potential PET-OMat, first guess at the structure, which DFT may not use (62 atoms): 13 s on 4 vCPUs (Intel Xeon).", "The learned potential PET-OMat, screening and relaxations of candidate slabs, 4 runs: from 6.9 min (at most 128 atoms, 1 face) to 27 min (at most 128 atoms, 7 faces) on 16 vCPUs (AMD EPYC), summing to 72 min.", "r²SCAN+rVV10 relaxation in a fixed cell, 7 runs (4 k-points, cell with vacuum): from 31 s (62 atoms, 7 steps) to 3.5 min (186 atoms, 14 steps) on 16 vCPUs (AMD EPYC), summing to 11 min.", "r²SCAN+rVV10 single point, 13 runs: from 9 s (62 atoms, 18 k-points) to 63 s (186 atoms, 6 k-points, cell with vacuum) on 16 vCPUs, summing to 6.1 min.", "r²SCAN+rVV10 single point with band energies, 5 runs: from 9 s (62 atoms, 24 k-points, bands at 1 k-point) to 2.6 min (186 atoms, 6 k-points, bands at 12 k-points, cell with vacuum) on 16 vCPUs, summing to 6.7 min.", "HSE06 single point with band energies (62 atoms, 18 k-points, bands at 3 k-points): 99 s on 32 vCPUs (Intel Xeon).", "HSE06 single point, 2 runs (cell with vacuum): 36 s (62 atoms, 4 k-points) and 63 s (124 atoms, 2 k-points) on 16 vCPUs (AMD EPYC).", "Together these used 27 vCPU-hours.", "These runs were for 4 cuts of its faces together."]}}